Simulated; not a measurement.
{"formula": "InSe", "space_group": "R3m", "property": "lattice thermal conductivity", "of": {"temperature_K": 600}, "method": {"name": "the phonons' Boltzmann equation with three-phonon, four-phonon and isotope scattering, and wave-like tunnelling between branches, on forces from r²SCAN+rVV10", "program": "The DFT code, phono3py 4.13 and FourPhonon 1.3, with our own scripts for the force constants", "known_error": "In our test of r²SCAN+rVV10 near 300 K on 14 crystals of layers or chains, and none of molecules, it was typically a factor of 1.4 from the measured value, and mostly too high."}, "notes": ["The conductivity is a mean over directions, for the perfect lattice as it is at 0 K, whether or not that survives to this temperature.", "The force constants were fitted to the forces in 150 randomly displaced supercells, with Born charges found by perturbation theory with r²SCAN.", "Across weak bonds the value is the least sure: in three layered crystals, other random supercells moved it by 11 to 24%, and the ratio of the best direction to the worst by up to 37%.", "The strongest bonds set the cubic forces' share, which says little of a loosely held atom.", "The carriers' medians are weighted by the heat that each mode carries, and that of the free path needn't be the product of the other two. These medians follow whichever modes still carry the heat, so more scattering can raise them.", "The carriers' speed along a direction is only its part that way, and the figures that name no direction are of the mean.", "Branches are counted from the lowest at each wavevector.", "The phonons' mesh has 3,969 wavevectors, and a listed mode's share of the heat is that of all its equivalent wavevectors together. The modes nearest Γ also stand for the longer waves that the mesh misses, so their shares, and those of the lowest frequencies, depend on the mesh. The four-phonon rates are sampled at random, so the lifetime and share of a mode that is scattered mostly that way can be far off.", "Tunnelling between branches is in the conductivity, and is left out of the shares of the heat and of the medians. Tunnelling isn't calculated again for any figure in grains, with one isotope or without four-phonon scattering.", "The grains' walls are taken to scatter every phonon.", "Wavevectors q are in the reciprocal axes of the conventional cell."], "caution": "The crystal's structure or ground state is in some doubt; see the notes after the results.", "values": {"conductivity_W_per_m_K": 3.5, "conductivity_by_axis_W_per_m_K": {"a": 4.9, "b": 4.9, "c": 0.75}, "isotopically_pure_conductivity_W_per_m_K": 3.6, "conductivity_in_100_nm_grains_W_per_m_K": 2.4, "lattice_thermal_diffusivity_mm2_per_s": 2.6, "isochoric_heat_capacity_MJ_per_m3_K": 1.39, "heat_carriers": {"median_free_path_nm": 34, "median_speed_km_per_s": 1.6, "median_lifetime_ps": 19, "percent_of_heat_capacity_that_carries_half_the_heat": 2.3}, "heat_carriers_along_the_best_direction": {"median_speed_km_per_s": 1.4, "median_lifetime_ps": 18, "percent_of_heat_capacity_that_carries_half_the_heat": 1.6}, "heat_carriers_along_the_worst_direction": {"median_speed_km_per_s": 0.95, "median_lifetime_ps": 33, "percent_of_heat_capacity_that_carries_half_the_heat": 0.22}, "frequency_below_which_heat_is_carried_cm-1": {"50%": 40, "90%": 75}, "percent_of_heat_by_frequency_cm-1": {"0 to 10": 6, "10 to 20": 17, "20 to 30": 12, "30 to 40": 15, "40 to 50": 17, "50 to 60": 10, "60 to 70": 8, "70 to 80": 8, "80 to 90": 3, "over 90": 3}, "percent_of_heat_by_branch": {"1": 14, "2": 31, "3": 29, "4": 13, "5": 11, "6": 1, "7 to 12": 2}, "modes_that_carry_the_most_heat": [{"branch": 3, "at": "q = (1/21, 0, 0)", "equivalent_wavevectors": 6, "frequency_cm-1": 17, "speed_km_per_s": 3.6, "lifetime_ps": 110, "percent_of_heat": 4.4}, {"branch": 2, "at": "q = (1/21, 0, 0)", "equivalent_wavevectors": 6, "frequency_cm-1": 9, "speed_km_per_s": 1.9, "lifetime_ps": 370, "percent_of_heat": 4.1}, {"branch": 3, "at": "q = (0, 1/21, 1/3)", "equivalent_wavevectors": 6, "frequency_cm-1": 18, "speed_km_per_s": 3.1, "lifetime_ps": 76, "percent_of_heat": 1.9}, {"branch": 3, "at": "q = (1/21, 1/21, 1/3)", "equivalent_wavevectors": 12, "frequency_cm-1": 29, "speed_km_per_s": 3.1, "lifetime_ps": 41, "percent_of_heat": 1.7}, {"branch": 3, "at": "q = (1/21, 1/21, 0)", "equivalent_wavevectors": 6, "frequency_cm-1": 28, "speed_km_per_s": 3.2, "lifetime_ps": 66, "percent_of_heat": 1.6}, {"branch": 3, "at": "q = (1/21, 0, 1/3)", "equivalent_wavevectors": 6, "frequency_cm-1": 19, "speed_km_per_s": 3.3, "lifetime_ps": 44, "percent_of_heat": 1.2}, {"branch": 3, "at": "q = (2/21, 1/21, 0)", "equivalent_wavevectors": 12, "frequency_cm-1": 41, "speed_km_per_s": 2.9, "lifetime_ps": 36, "percent_of_heat": 1.1}, {"branch": 3, "at": "q = (2/21, 0, 0)", "equivalent_wavevectors": 6, "frequency_cm-1": 33, "speed_km_per_s": 3.3, "lifetime_ps": 38, "percent_of_heat": 0.9}], "heat_capacity_weighted_anharmonic_linewidth_percent_of_frequency": 2.3, "cubic_forces_at_classical_thermal_displacements_percent_of_harmonic": 27, "four_phonon_percent_of_heat_carrying_phonons_scattering": 24, "tunnelling_percent_of_conductivity": 2}, "structure": {"cell": {"a": 4.019, "c": 25.252}, "sites": [["In", "3a", 0, 0, 0], ["In", "3a", 0, 0, 0.1103], ["Se", "3a", 0, 0, 0.2832], ["Se", "3a", 0, 0, 0.4938]], "relaxed_in": "r²SCAN+rVV10", "starting_structure": "a calculated one from the Materials Project"}, "ground_state": {"method": "r²SCAN+rVV10", "program": "dft", "energy_above_hull_meV_per_atom": 0, "magnetic_order": "none"}, "notes_on_the_results": {"notes": ["The conductivity would be 42% higher without four-phonon scattering, and 9% lower in the relaxation-time approximation.", "Our own correction for the longest sound waves, which phono3py's mesh samples poorly, gives 7% of the conductivity.", "A separate calculation of its harmonic spectrum, by frozen waves, found no imaginary mode at its own wavevectors.", "The remaining notes are on the crystal's structure and ground state.", "At its size, the gap in r²SCAN+rVV10 is typically 20 to 40% too narrow, by our tests, and can be under half the real one."]}, "run_times": {"this_property": ["Drawing of randomly displaced supercells: 1 s on 4 vCPUs (AMD EPYC).", "r²SCAN+rVV10 single point, 64 runs: from 19 s (24 atoms, 12 k-points) to 77 s (32 atoms, 24 k-points) on 16 vCPUs, summing to 39 min.", "r²SCAN+rVV10 single point, 90 runs: from 18 s (16 atoms, 12 k-points) to 86 s (32 atoms, 4 k-points) on 4 vCPUs, summing to 56 min.", "r²SCAN DFPT permittivity and Born charges with their ground state (4 atoms, 242 k-points, 2,304-point k-mesh for the field's response in a reduced basis): 5.3 min on 16 vCPUs (AMD EPYC).", "phono3py and FourPhonon, phonon Boltzmann transport with three-phonon scattering and randomly sampled four-phonon processes, after a fit of force constants to given forces (4 atoms, 3,969 three-phonon q-points): 4.3 min on 16 vCPUs (AMD EPYC).", "Together these used 17 vCPU-hours."]}}